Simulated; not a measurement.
{"formula": "TlAs4O6Br", "space_group": "P6/mmm", "property": "spin–orbit splittings at the band edges", "method": {"name": "r²SCAN with spin–orbit coupling", "program": "dft", "known_error": "In our tests on 11 semiconductors with no atom heavier than tellurium, r²SCAN's split-off energies were typically 5% under the measured ones (in Carrier and Wei, arXiv:cond-mat/0403409), while its gaps are usually too narrow, and its spin splittings have had only one test against measurement (Sakano et al., arXiv:1205.3005)."}, "notes": ["The bands, and so the gap, were made self-consistent with spin–orbit coupling, with no atom moved.", "The crystal has an inversion, which with time reversal keeps every level twofold, so no band's spins are split.", "The remaining notes are on the crystal's structure and ground state.", "The gap in r²SCAN+rVV10 is typically 20 to 30% too narrow, by our tests."], "values": {"r²SCAN_gap_without_the_coupling_eV": 3.73, "r²SCAN_gap_with_the_coupling_eV": 3.67, "valence_top_at": "L", "conduction_bottom_at": "A", "valence_spin_splitting_meV": 0, "valence_spin_splitting_coefficient_α_eV_Å": 0, "conduction_spin_splitting_meV": 0, "conduction_spin_splitting_coefficient_α_eV_Å": 0}, "structure": {"cell": {"a": 5.266, "c": 8.946}, "sites": [["Tl", "1a", 0, 0, 0], ["As", "4h", "1/3", "2/3", 0.2944], ["O", "6i", 0.5, 0, 0.1857], ["Br", "1b", 0, 0, 0.5]], "relaxed_in": "r²SCAN+rVV10", "starting_structure": "a calculated one, made by putting other elements into a structure from the Materials Project or the Crystallography Open Database and relaxing it with the learned potential PET-OMat"}, "ground_state": {"method": "r²SCAN+rVV10", "program": "dft", "energy_above_hull_meV_per_atom": 0, "magnetic_order": "none"}, "notes_on_the_results": {"notes": ["Without the coupling, neither edge is a threefold level that lies clear of the other bands, so no split-off energy is given."]}, "run_times": {"this_property": ["r²SCAN single point, 2 runs (12 atoms): 5 s (75 k-points) and 7 s (245 k-points) on 4 vCPUs (AMD EPYC).", "r²SCAN single point with band energies, 2 runs (12 atoms, 75 k-points): 7 s (bands at 36 k-points) and 20 s (bands at 49 k-points) on 4 vCPUs.", "r²SCAN+SOC single point with band energies (12 atoms, 75 k-points, with a search for the band edges over many further k-points): 6 s on 16 vCPUs (AMD EPYC).", "Together these used 4.2 vCPU-minutes."]}}